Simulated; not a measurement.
{"formula": "Mg2ScCr3S8", "space_group": "R-3m", "property": "Bader charges", "method": {"name": "r²SCAN, with Bader's analysis of the density", "program": "our DFT code", "known_error": "In our tests on over 100 crystals, our DFT code's and VASP's mean charges of an element differed by 0.01 e in the median, and by about 0.3 e at most, in perchlorates, where our DFT code's match a calculation with all the electrons."}, "notes": ["Sites are numbered by element in the order of the structure's list, and are given only where an element's atoms differ by 0.05 e or more.", "A Bader charge is not an oxidation state: in a salt it's usually smaller, and in an alloy it also counts how the atoms share the space.", "Our own script averages the atoms' charges, and gives any maximum of the density on a bond between two like atoms of a non-metal or metalloid to those atoms.", "The remaining notes are on the crystal's structure and ground state.", "r²SCAN can choose the wrong magnetic order, or give one to a crystal that really has none."], "caution": "The crystal's structure or ground state is in some doubt; see the notes after the results.", "structure": {"cell": {"a": 7.28, "c": 17.864}, "sites": [["Mg", "6c", 0, 0, 0.3756], ["Sc", "3a", 0, 0, 0], ["Cr", "9d", 0.5, 0, 0.5], ["S", "6c", 0, 0, 0.2374], ["S", "18h", 0.1549, 0.8451, 0.0919]], "relaxed_in": "r²SCAN", "starting_structure": "a calculated one from the Materials Project"}, "values": {"mean_charges_e": {"Mg": 1.68, "Sc": 1.89, "Cr": 1.44, "S": -1.2}, "charges_of_unlike_sites_e": {"S1": -1.14, "S2": -1.22}, "mean_basin_volumes_Å3": {"Mg": 6.4, "Sc": 9.8, "Cr": 9.9, "S": 27.6}}, "ground_state": {"method": "r²SCAN", "program": "our DFT code", "energy_above_hull_meV_per_atom": 21, "magnetic_order": "antiferromagnetic"}, "notes_on_the_results": {"notes": ["The remaining notes are on the crystal's structure and ground state.", "Without a U, the gap in r²SCAN of a compound with moments on an open d shell can be several times too narrow."]}, "run_times": {"this_property": ["Our DFT code, r²SCAN single point with Bader charges (28 atoms, 98 k-points, spin-polarised): 24 s on 16 vCPUs (AMD EPYC)."]}}